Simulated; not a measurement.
{"formula": "La2CuInSe5", "space_group": "Pnma", "property": "spin–orbit splittings at the band edges", "method": {"name": "r²SCAN with spin–orbit coupling", "program": "dft", "known_error": "In our tests on 11 semiconductors with no atom heavier than tellurium, r²SCAN's split-off energies were typically 5% under the measured ones (in Carrier and Wei, arXiv:cond-mat/0403409), while its gaps are usually too narrow, and its spin splittings have had only one test against measurement (Sakano et al., arXiv:1205.3005)."}, "notes": ["The bands, and so the gap, were made self-consistent with spin–orbit coupling, with no atom moved.", "The crystal has an inversion, which with time reversal keeps every level twofold, so no band's spins are split.", "The remaining notes are on the crystal's structure and ground state.", "r²SCAN puts Cu's and Ag's filled d levels too high, so such a compound's gap is typically 0.6 to 1.1 eV too narrow, and can close."], "structure": {"cell": {"a": 12.188, "b": 4.121, "c": 17.594}, "sites": [["La", "4c", 0.0204, 0.25, 0.178], ["La", "4c", 0.3629, 0.25, 0.0933], ["Cu", "4c", 0.4244, 0.25, 0.498], ["In", "4c", 0.3083, 0.25, 0.8616], ["Se", "4c", 0.0148, 0.25, 0.6944], ["Se", "4c", 0.1022, 0.25, 0.9249], ["Se", "4c", 0.1098, 0.25, 0.4625], ["Se", "4c", 0.2585, 0.25, 0.2723], ["Se", "4c", 0.319, 0.25, 0.6133]], "relaxed_in": "r²SCAN", "starting_structure": "a measured one from the Crystallography Open Database"}, "values": {"r²SCAN_gap_without_the_coupling_eV": 0.79, "r²SCAN_gap_with_the_coupling_eV": 0.77, "valence_top_at": "Γ", "conduction_bottom_at": "Γ", "valence_spin_splitting_meV": 0, "valence_spin_splitting_coefficient_α_eV_Å": 0, "conduction_spin_splitting_meV": 0, "conduction_spin_splitting_coefficient_α_eV_Å": 0}, "ground_state": {"method": "r²SCAN", "program": "dft", "energy_above_hull_meV_per_atom": 0, "magnetic_order": "none"}, "notes_on_the_results": {"notes": ["Without the coupling, neither edge is a threefold level that lies clear of the other bands, so no split-off energy is given."]}, "run_times": {"this_property": ["r²SCAN+SOC single point with band energies (36 atoms, 20 k-points, with a search for the band edges over many further k-points): 2.3 min on 16 vCPUs (AMD EPYC)."]}}